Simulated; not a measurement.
{"formula": "NbI4", "space_group": "Cmc2_1", "property": "point defect", "of": {"defect": "Nb vacancy"}, "method": {"name": "HSE06 supercell at one k-point, with the atoms held where r²SCAN+rVV10 left them after a search in PBEsol, and corrected for its size", "program": "VASP 6.6.1, with our DFT code for the band gap and the permittivities, and pydefect 0.10.1 for the correction"}, "notes": ["Charges from +3 to −1 were calculated, in a supercell of 60 atoms whose images lie 13.3 Å apart. There, at one mean-value k-point, away from Γ, VASP relaxed 15 defect structures with PBEsol, and then, with r²SCAN+rVV10, the best at each charge that the defect held. A relaxation stops, often at its first step in the second functional, once it is predicted to gain under 4 meV more in the first or 8 meV in the second, and that gain is counted. One that runs out of steps may have up to 50 meV left. The size correction (after Kumagai and Oba) uses a static permittivity taken as 8.6 to 13.4 by axis. In our DFT code's perturbation theory with r²SCAN a polar vibration is too near zero in frequency to fix the permittivity, and that vibration is taken as real and very soft.", "Each charge's spin was chosen at a k-point that splits degenerate levels, and in PBEsol unless another came close there, so a higher one may be the true one. Only the nearest neighbours are listed, so longer bonds may be left out.", "The remaining notes are on the crystal's structure and ground state.", "The ground state's band edges weren't searched for again with spin–orbit coupling, so its gap with that may be too wide. The ground state's two gaps alone don't show whether spin–orbit coupling has inverted the bands.", "With spin–orbit coupling a gap in r²SCAN+rVV10 is usually too narrow, unless the bands are inverted, so it needn't be nearer the real one than the gap without."], "caution": "The crystal's structure or ground state is in some doubt; see the notes after the results.", "values": {"host_band_gap_eV": 1.01, "stable_charges": [1, -1], "further_charges_may_be_stable": true, "transition_levels": [{"charges": "+1/-1", "above_valence_band_eV": 0.57, "below_conduction_band_eV": 0.44}]}, "structure": {"cell": {"a": 7.734, "b": 13.283, "c": 14.058}, "sites": [["Nb", "8b", 0.2122, 0.1252, 0], ["I", "4a", 0, 0.0128, 0.4122], ["I", "4a", 0, 0.2629, 0.0883], ["I", "4a", 0, 0.2562, 0.5763], ["I", "4a", 0, 0.4931, 0.4232], ["I", "8b", 0.2438, 0.2389, 0.8407], ["I", "8b", 0.2457, 0.0113, 0.1591]], "relaxed_in": "r²SCAN+rVV10", "starting_structure": "a calculated one from the Materials Project"}, "ground_state": {"method": "r²SCAN+rVV10", "program": "our DFT code", "energy_above_hull_meV_per_atom": 0, "magnetic_order": "none"}, "notes_on_the_results": {"notes": ["VASP then ran HSE06 on four of the defect's structures and on the perfect cell, with the atoms held. Those are the states that were stable in r²SCAN or might become so, and the hybrid hasn't tested any other charge. The valence-band top is the perfect cell's highest level, moved by r²SCAN's step from its k-point to the true top, and the gap of 1.0 eV is HSE06's by our DFT code. These values leave out spin–orbit coupling, which narrows the ground state's gap by 0.22 eV.", "As the Fermi level rises through the gap, the defect's charge goes from +1 to −1. (+1/−1) lies 0.57 eV above the valence-band top and 0.44 eV below the conduction-band bottom. It takes more than one electron at once, but there the charge 0 lies 0.00 eV higher, so near that a negative U isn't shown.", "Counting from the valence-band top, the study from r²SCAN+rVV10's energies, in the same gap, has (+1/−1) at 0.32 eV.", "At a charge of +1, one I atom nearby moves 1.0 Å, and then has 1 I at 2.84 Å, while 5 other I atoms move 0.6 to 0.7 Å, and 6 atoms have between them formed 4 I–I bonds of 2.84 to 3.16 Å. At a charge of −1, with two unpaired electrons and 50% of the atoms' spin on two Nb, its 6 nearest I (at first 2.71 to 2.93 Å away) move by up to 0.3 Å outwards and 0.1 Å inwards, and its nearest Nb (at first 3.28 Å away) moves about 0.05 Å outwards.", "The remaining notes are on the crystal's structure and ground state.", "At its size, the gap in r²SCAN+rVV10 is typically 20 to 40% too narrow, by our tests, and can be under half the real one."], "on_the_method": {"known_error": "This sort of defect wasn't checked systematically, but donors' levels deeper than 0.1 eV were 0.3 eV from measured ones on average, and anion vacancies' 0.5 eV."}}, "run_times": {"this_property": ["Our DFT code, r²SCAN single point (20 atoms, 18 k-points): 27 s on 4 vCPUs (AMD EPYC).", "Our DFT code, r²SCAN single point (20 atoms, 75 k-points): 20 s on 16 vCPUs (AMD EPYC).", "Our DFT code, r²SCAN single point with band energies, 2 runs (20 atoms, 32 k-points): 21 s (bands at 12 k-points) and 40 s (bands at 57 k-points) on 16 vCPUs (AMD EPYC).", "Our DFT code, r²SCAN single point with band energies, 2 runs (20 atoms, 32 k-points): 30 s (bands at 4 k-points) and 46 s (bands at 7 k-points) on 4 vCPUs.", "Our DFT code, HSE06 single point with band energies (20 atoms, 18 k-points, bands at 1 k-point): 3.3 min on 32 vCPUs (Intel Xeon).", "Our DFT code, HSE06 single point (20 atoms, 18 k-points): 2.1 min on 32 vCPUs (Intel Xeon).", "Our DFT code, r²SCAN DFPT Γ-point phonons, permittivity and Born charges with their ground state (20 atoms, 75 k-points, further k-points of its own for the field's response): 10 min on 16 vCPUs (Intel Xeon).", "pydefect, finite-size charge corrections, 20 runs: 2 to 4 s each on 4 vCPUs, summing to 44 s.", "Its runs, timed or not, include those on the perfect crystal, and the semilocal search for the defect's structures."]}}